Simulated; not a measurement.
{"formula": "KIn3Cr2O8(OH)6", "space_group": "R-3m", "property": "band gap under pressure", "method": {"name": "r²SCAN, from cells of slightly less and more volume with the shape and atoms relaxed, at 0 K", "program": "dft", "known_error": "In our tests of r²SCAN on nine mostly stiff crystals without moments, the gap's dE/d ln V was on average 1.0 eV from the measured one and its dE/dP 7 meV per GPa, though a soft crystal's error per GPa can be many times that."}, "notes": ["The remaining notes are on the crystal's structure and ground state.", "In a chromate or an alkali metal's vanadate, the gap in r²SCAN can be too wide, as four were by 15 to 23% in our tests."], "values": {"gap_slope_with_pressure_meV_per_GPa": -34.3, "gap_slope_with_log_volume_eV": 1.38, "least_direct_gap_slope_with_log_volume_eV": 1.38, "hydrostatic_bulk_modulus_GPa": 40.1}, "structure": {"cell": {"a": 7.824, "c": 17.673}, "sites": [["K", "3a", 0, 0, 0], ["In", "9d", 0.5, 0, 0.5], ["Cr", "6c", 0, 0, 0.3169], ["O", "6c", 0, 0, 0.4087], ["O", "18h", 0.1139, 0.8861, 0.7157], ["O", "18h", 0.127, 0.873, 0.1327], ["H", "18h", 0.1385, 0.8615, 0.5519]], "relaxed_in": "r²SCAN", "starting_structure": "a calculated one from the Materials Cloud three-dimensional crystals database, as copied in the data set Massive Atomic Diversity"}, "ground_state": {"method": "r²SCAN", "program": "dft", "energy_above_hull_meV_per_atom": 0, "band_gap_eV": 2.94, "magnetic_order": "none"}, "notes_on_the_results": {"notes": ["With 2% less and more volume (steps of 0.02 in ln V), and the shape and atoms relaxed, the pressure changes by +0.87 and −0.73 GPa, which is a bulk modulus of 40.1 GPa. Each 1% of volume changes a by 0.20% and c by 0.59%.", "The r²SCAN gap changes by −28 meV when squeezed and by +27 meV when stretched, so dE/d ln V is 1.38 eV and dE/dP is −34.3 meV per GPa.", "The gap stays direct, so the least direct gap has nearly the same slope."]}, "run_times": {"this_property": ["r²SCAN relaxation in a fixed cell, 5 runs (26 atoms, 5×5×5 k-mesh): from 12 s (4 steps) to 19 s (6 steps) on 16 vCPUs (AMD EPYC), summing to 71 s.", "r²SCAN single point with band energies, 3 runs (26 atoms, 3×3×3 k-mesh, bands at 14 k-points): 11 to 12 s each on 4 vCPUs (AMD EPYC), summing to 34 s.", "Together these used 21 vCPU-minutes."]}}